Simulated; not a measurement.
{"formula": "Na2Se", "space_group": "Fm-3m", "property": "point defect", "of": {"defect": "interstitial Cu"}, "method": {"name": "r²SCAN+rVV10 supercell at one k-point, searched from several starting structures in PBEsol, corrected for its size, and set against HSE06's band edges", "program": "VASP 6.6.1, with our DFT code for the band edges and the permittivity, and pydefect 0.10.1 for the correction"}, "notes": ["Charges from +3 to −1 were calculated, in a supercell of 48 atoms whose images lie 11.7 Å apart. There, at one mean-value k-point, away from Γ, VASP relaxed 14 defect structures with PBEsol, and then, with r²SCAN+rVV10, the best at each charge that the defect held. A relaxation stops, often at its first step in the second functional, once it is predicted to gain under 4 meV more in the first or 8 meV in the second, and that gain is counted. One that runs out of steps may have up to 50 meV left. The size correction (after Kumagai and Oba) uses a static permittivity of 6.3.", "Where Cu has a partly filled d or f shell, its levels are less sure, since r²SCAN misplaces such a shell.", "The remaining notes are on the crystal's structure and ground state.", "The gap in r²SCAN+rVV10 is typically 20 to 30% too narrow, by our tests."], "caution": "Some of these results are doubtful; see the notes after them.", "values": {"host_band_gap_eV": 3.04, "stable_charges": [2, 1, 0], "further_charges_may_be_stable": true, "transition_levels": [{"charges": "+2/+1", "above_valence_band_eV": 0.49, "below_conduction_band_eV": 2.55}, {"charges": "+1/0", "above_valence_band_eV": null, "below_conduction_band_eV": null}], "formation_energy_with_fermi_level_at_valence_band_top_eV": {"+2": -0.25, "+1": 0.24, "0": null, "-1": 5.6}, "formation_energy_with_fermi_level_in_mid_gap_eV": 1.76, "growth_for_these_energies": {"favours_the_defect": "most", "chemical_potentials_from_elements_at_0_K_eV": {"Cu": 0.0}, "in_equilibrium_with": ["elemental Cu"]}, "unpaired_electrons": {"+2": 1, "+1": 0, "0": 1}}, "structure": {"cell": {"a": 6.751}, "sites": [["Na", "8c", 0.25, 0.25, 0.25], ["Se", "4a", 0, 0, 0]], "relaxed_in": "r²SCAN+rVV10", "starting_structure": "a measured one from the Crystallography Open Database"}, "ground_state": {"method": "r²SCAN+rVV10", "program": "our DFT code", "energy_above_hull_meV_per_atom": 0, "magnetic_order": "none"}, "notes_on_the_results": {"notes": ["Aligned by the mean electrostatic potential, HSE06's valence-band top lies 0.33 eV below r²SCAN+rVV10's, and its conduction-band bottom 0.06 eV above r²SCAN+rVV10's, whose gap is 2.65 eV with the supercell's settings. Unless it is said below, a deep level stays put while those edges move, so its depth changes by that edge's shift.", "It isn't known whether the defect can turn negative.", "At a charge of +1, it has 2 Se at 2.33 Å and 2 Na at 2.52 Å. At a charge of +2, with one unpaired electron and 51% of the atoms' spin on one Cu, it has 3 Se at 2.37 to 2.43 Å, and one Na atom has moved 2.7 Å away from it. At a charge of 0 the defect has the localised electron. 45% of its orbital is on one Cu, with 22% in all on two Se nearby. The Cu's 2 bonds to Se, of 2.33 Å, lengthen by 0.37 Å. The angle between those two bonds closes from 135° to 109°.", "At a charge of −1 it or the atoms near it can rearrange, but the best such structure that was found misses being stable by 0.20 eV where it comes nearest: it has 8 Na at 2.87 Å.", "The following capture's numbers are only for information, and aren't settled, since the energy of one of its two charges isn't. At a charge of 0 the defect can capture a hole from the valence-band top, which frees 2.11 eV. The atoms then move, by 5.4 amu^½ Å in mass-weighted distance, and give 0.78 eV to phonons, so the emission peaks at 1.33 eV. Of that relaxation, 0.22 eV is the correction for the cell's size, mostly for the ions' polarisation beyond it. The motion and its forces are only those within the cell. By the forces that set off that motion, the phonons' mean energy is 19 meV, and so the Huang–Rhys factor is 42. That makes the band 0.28 eV wide at half its height in the cold, and 0.48 eV at 300 K. The two states' parabolas cross 0.57 eV up, which is the classical barrier to capture without light. Any error in HSE06's gap passes into these energies.", "At a charge of 0 the electron is loosely trapped. In our tests such ones came out up to 1.1 eV deeper than in HSE06, so that charge's energy and levels aren't settled.", "These numbers aren't settled, and are only for information. With the Fermi level at the valence-band top, the formation energy came out at 0.59 eV at a charge of +3 and 2.35 eV at 0. A localised carrier's energy is from an orbital of the distorted cell without it, and moves with its band edge from r²SCAN to HSE06. Counted from the valence-band top, the runs put the level (+1/0) at 2.11 eV.", "With the Fermi level less than 0.13 eV above the valence-band top its energy is below zero, so it would form until it had pushed the Fermi level back.", "Each charge's spin was chosen at a k-point that splits degenerate levels, and in PBEsol unless another came close there, so a higher one may be the true one. At a charge of +2 it has pushed one Na so far that it may have taken that atom's site, and left that atom as the interstitial. The two may then cost less apart. Only the nearest neighbours are listed, so longer bonds may be left out. HSE06 often makes so wide a gap too narrow, by a few tenths of an eV or, in the widest, by over 2 eV, so levels may lie further from one edge or both than is given, and one just inside the true gap may be missed. The edges' error also passes into the formation energies of charged states, and of those with a shallow or localised carrier.", "The remaining notes are on the crystal's structure and ground state.", "Learned potentials relaxed some other structures of this formula and put them higher, and DFT didn't calculate them, so one may still be lower."], "on_the_method": {"known_error": "This sort of defect wasn't checked systematically, but donors' levels deeper than 0.1 eV were 0.4 eV from measured ones on average, and anion vacancies' 0.6 eV; formation energies were 0.5 eV off for Schottky and Frenkel pairs, nearly all in halides, and a like calculation of neutral oxygen vacancies was 0.8 eV off."}}, "run_times": {"this_property": ["Our DFT code, r²SCAN single point, 2 runs (3 atoms): 4 s (5×5×5 k-mesh) and 5 s (8×8×8 k-mesh) on 4 vCPUs (AMD EPYC).", "Our DFT code, r²SCAN single point with band energies, 2 runs (3 atoms, 5×5×5 k-mesh): 5 s (bands at 9 k-points) and 6 s (bands at 47 k-points) on 4 vCPUs (AMD EPYC).", "Our DFT code, HSE06 single point with band energies (3 atoms, 5×5×5 k-mesh, bands at 1 k-point): 8 s on 16 vCPUs (AMD EPYC).", "Our DFT code, r²SCAN single point with band energies (3 atoms, 6×6×6 k-mesh, bands at 4 k-points): 6 s on 4 vCPUs (AMD EPYC).", "Our DFT code, r²SCAN DFPT Γ-point phonons, permittivity and Born charges with their ground state (3 atoms, 6×6×6 k-mesh, further k-points of its own for the field's response): 21 s on 4 vCPUs (AMD EPYC).", "pydefect, finite-size charge corrections, 20 runs: 2 to 3 s each on 4 vCPUs (AMD EPYC), summing to 41 s.", "Its runs, timed or not, include those on the perfect crystal, and any on an element, but not those behind its hull of competing phases."]}}